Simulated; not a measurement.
{"formula": "Ag5BiS4", "space_group": "Pmmn", "property": "spin–orbit splittings at the band edges", "method": {"name": "r²SCAN with spin–orbit coupling", "program": "dft", "known_error": "In our tests on 11 semiconductors with no atom heavier than tellurium, r²SCAN's split-off energies were typically 5% under the measured ones (in Carrier and Wei, arXiv:cond-mat/0403409), while its gaps are usually too narrow, and its spin splittings have had only one test against measurement (Sakano et al., arXiv:1205.3005)."}, "notes": ["The bands, and so the gap, were made self-consistent with spin–orbit coupling, with no atom moved.", "The crystal has an inversion, which with time reversal keeps every level twofold, so no band's spins are split.", "Coordinates of k are in the reciprocal axes of the conventional cell.", "The remaining notes are on the crystal's structure and ground state.", "The ground state's band edges weren't searched for again with spin–orbit coupling, so its gap with that may be too wide. The ground state's two gaps alone don't show whether spin–orbit coupling has inverted the bands.", "r²SCAN puts Cu's and Ag's filled d levels too high, so such a compound's gap is typically 0.6 to 1.1 eV too narrow, and can close."], "caution": "Some of these results are doubtful; see the notes after them.", "values": {"r²SCAN_gap_without_the_coupling_eV": 0.25, "r²SCAN_gap_with_the_coupling_eV": 0.23, "valence_top_at": "zone-boundary point k = (0, 0, 0.5)", "conduction_bottom_at": "Γ", "valence_spin_splitting_meV": 0, "valence_spin_splitting_coefficient_α_eV_Å": 0, "conduction_spin_splitting_meV": 0, "conduction_spin_splitting_coefficient_α_eV_Å": 0}, "structure": {"origin_choice": 2, "cell": {"a": 8.278, "b": 9.642, "c": 5.433}, "sites": [["Ag", "2a", 0.25, 0.25, 0.2425], ["Ag", "8g", 0.0666, 0.5402, 0.2577], ["Bi", "2b", 0.25, 0.75, 0.8455], ["S", "4e", 0.25, 0.0418, 0.9114], ["S", "4f", 0.5192, 0.25, 0.4769]], "relaxed_in": "r²SCAN", "starting_structure": "a calculated one from the Alexandria database"}, "ground_state": {"method": "r²SCAN", "program": "dft", "energy_above_hull_meV_per_atom": 60, "magnetic_order": "none"}, "notes_on_the_results": {"notes": ["In so narrow a gap the coupling may have inverted the bands, which this calculation doesn't check.", "Without the coupling, neither edge is a threefold level that lies clear of the other bands, so no split-off energy is given.", "The remaining notes are on the crystal's structure and ground state.", "Another structure of this formula, one built by analogy in space group Cmc2_1, lies 42 meV per atom below the crystal."]}, "run_times": {"this_property": ["r²SCAN+SOC single point with band energies (20 atoms, 54 k-points, with a search for the band edges over many further k-points): 34 s on 16 vCPUs (AMD EPYC)."]}}